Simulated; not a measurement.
{"formula": "Y2FePtC", "space_group": "P4/mmm", "property": "Bader charges", "method": {"name": "r²SCAN, with Bader's analysis of the density", "program": "our DFT code", "known_error": "In our tests on over 100 crystals, our DFT code's and VASP's mean charges of an element differed by 0.01 e in the median, and by about 0.3 e at most, in perchlorates, where our DFT code's match a calculation with all the electrons."}, "notes": ["A Bader charge is not an oxidation state: in a salt it's usually smaller, and in an alloy it also counts how the atoms share the space.", "Our own script averages the atoms' charges, and gives any maximum of the density on a bond between two like atoms of a non-metal or metalloid to those atoms.", "Electrons between the atoms, as in an electride, count as an atom's unless the density has a maximum there.", "The values leave out spin–orbit coupling.", "The remaining notes are on the crystal's structure and ground state.", "r²SCAN puts the magnetic metals Cr, Fe and Co too low in energy beside many of their compounds, so one that has been made can seem unstable, most of all where that element is among its competing phases.", "r²SCAN can give a metal moments that are too large, or that the real one lacks, and can choose the wrong order."], "values": {"mean_charges_e": {"Y": 1.78, "Fe": 0.17, "Pt": -1.88, "C": -1.84}, "mean_basin_volumes_Å3": {"Y": 14.5, "Fe": 15.5, "Pt": 31.4, "C": 13.8}}, "structure": {"cell": {"a": 4.935, "c": 3.685}, "sites": [["Y", "2e", 0, 0.5, 0.5], ["Fe", "1a", 0, 0, 0], ["Pt", "1c", 0.5, 0.5, 0], ["C", "1b", 0, 0, 0.5]], "relaxed_in": "r²SCAN", "starting_structure": "a calculated one from the Alexandria database"}, "ground_state": {"method": "r²SCAN", "program": "our DFT code", "energy_above_hull_meV_per_atom": 62, "magnetic_order": "antiferromagnetic"}, "run_times": {"this_property": ["Our DFT code, r²SCAN single point with Bader charges (10 atoms, 490 k-points, spin-polarised): 18 s on 16 vCPUs (Intel Xeon)."]}}